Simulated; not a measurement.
{"formula": "MnGaSe3", "space_group": "Cmc2_1", "property": "magnetocrystalline anisotropy and orbital moments", "method": {"name": "r²SCAN with spin–orbit coupling, in the projected form, by second variation, summed by tetrahedra, without the spins' canting", "program": "dft", "known_error": "On 20 ferromagnetic metals in our tests, given their measured structures and orders, it had the measured easy direction for 16 and the anisotropy constant within a factor of two for 10, but another order can reverse its sign. r²SCAN has no unique form for spins that can tilt. On 60 random magnets with small cells, in the DFT code but with smearing, older PAW data and coarser k-meshes, the spin–orbit part in its multicollinear form, which we trust less, differed from the projected form's by a median of 21%, and had the other sign for 6."}, "notes": ["The anisotropy field is 2K/M, the magnetic hardness is √(K/μ₀M²), and the bound on the energy product is for a coercivity as large as that field.", "The anisotropy is for 0 K, and includes the dipolar energy. We haven't tested the orbital moments against measurements.", "An element's sites are numbered as they come in the structure.", "The remaining notes are on the crystal's structure and ground state.", "Without a U, r²SCAN+rVV10 can turn an insulating sulfide or selenide with moments into a metal, as r²SCAN did GaV₄S₈ in our tests, though most such metals had no gap in HSE06 either.", "r²SCAN+rVV10 can give a metal moments that are too large, or that the real one lacks, and can choose the wrong order."], "values": {"anisotropy_constant_MJ_per_m3": 0.34, "anisotropy_energy_meV_per_magnetic_atom": 0.24, "easy_axis": "c", "hard_axis": "a", "direction_is_clear_of_the_k_point_error": true, "anisotropy_field_T": 2.1, "magnetic_hardness_parameter": 1.6, "bound_on_the_energy_product_kJ_per_m3": 33, "spin_magnetisation_T": 0.41, "orbital_moments_μB": {"spins along c": {"Mn": 0.024, "Se1": 0.003, "Se2": 0.011, "Se3": 0.018}, "spins along b": {"Mn": 0.017, "Se1": 0.002, "Se2": 0.013, "Se3": 0.005}}}, "structure": {"cell": {"a": 3.783, "b": 19.388, "c": 6.225}, "sites": [["Mn", "4a", 0, 0.1688, 0], ["Ga", "4a", 0, 0.3809, 0.0689], ["Se", "4a", 0, 0.0625, 0.7319], ["Se", "4a", 0, 0.2724, 0.2723], ["Se", "4a", 0, 0.3931, 0.6911]], "relaxed_in": "r²SCAN+rVV10", "starting_structure": "a calculated one from the Alexandria database"}, "ground_state": {"method": "r²SCAN+rVV10", "program": "dft", "energy_above_hull_meV_per_atom": 26, "magnetic_order": "ferromagnetic"}, "notes_on_the_results": {"notes": ["Spin–orbit coupling is added to the collinear state by second variation. In r²SCAN the spin moments within atomic spheres are Mn 3.93, Se2 −0.08, Se3 −0.06 μB.", "The easiest direction is c. Spins along b cost 0.241 meV per magnetic atom more, and along a, the hardest, 0.294. The barrier between the first two is K = 0.339 MJ/m³, to within about 0.027 from the k-points and how they are summed.", "In meV per magnetic atom, the energy along b less that along c is made of +0.253 from spin–orbit coupling in second variation with smearing, −0.021 from removing the smearing and +0.010 from the dipolar fields between the atoms (without a sample's shape). Half the change in each element's spin–orbit energy is Mn −0.054, Ga +0.010, Se +0.292. That splits what two elements cause together equally between them, and would add up to the first part if second order were exact.", "Orbital moments are means over a site's atoms, projected on orthogonalised (Löwdin) atomic orbitals, in second variation, and positive where parallel to the atom's spin.", "The dipolar part is summed over the spin density of the run without spin–orbit coupling. It leaves out each atom's field on itself, taking an atom to be all the points that lie nearest to it. With touching spheres as the atoms, it would be +0.011 meV per magnetic atom, in place of +0.010.", "In its projected form, r²SCAN sees the spin density only along the direction that is being tested, so a tilt of the spins away from that direction has no exchange field. Symmetry lets the spins cant when they lie along some of these directions. The projected form leaves out the energy of that canting, which can exceed the whole anisotropy, and reverse its sign.", "The finest k-mesh has 5,400 points. The directions' energies are summed on it by tetrahedra, which have no smearing but converge more slowly with the k-mesh. The density, the spin and orbital moments and the elements' shares have a Gaussian smearing of 0.1 eV. The PAW data and the cutoff, of 528 eV, are the defaults of the DFT code."]}, "run_times": {"this_property": ["r²SCAN single point (10 atoms, 200 k-points, spin-polarised): 40 s on 8 vCPUs (Intel Xeon).", "NumPy and SciPy, dipolar sum over the spin density: 7 s on 8 vCPUs (Intel Xeon).", "r²SCAN single point with force-theorem magnetic anisotropy, continued from the converged state, 2 runs (10 atoms, 200 k-points, spin-polarised): 4.0 min (1,600-point k-mesh for the non-self-consistent bands) and 7.0 min (5,400-point k-mesh for the non-self-consistent bands) on 8 vCPUs (Intel Xeon).", "Together these used 95 vCPU-minutes."]}}